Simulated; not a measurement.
{"formula": "AgPS3", "space_group": "C2/m", "property": "orbital make-up of the electronic states", "method": {"name": "r²SCAN, with Löwdin's projections of the states", "program": "our DFT code", "known_error": "In our tests on 61 crystals, our DFT code and VASP agreed within 0.05 eV on a centre and 1 point on a share nine times in ten, but another choice of orbitals often changes a share by 10 to 60% of itself, and typically moves a centre by 0.1 eV, or by 0.3 for an early metal's d and 0.7 for a metal's p."}, "notes": ["Our DFT code projects the states on free atoms' orbitals, made orthogonal by Löwdin's method, and our own script averages over energy, so counts and shares are approximate.", "A shell's centre is the mean energy of the middle 80% of its filled states, over all its element's atoms, and its marks are the means around their 10% and 90% points. Its count includes its share of the bonds, so a formally empty shell has one too.", "Energies are from the valence-band top, and states are counted down to −12 eV, or −17 for P 3p and S 3p. A shell may have gaps between its marks, so its centre is a mean and needn't be a level. Weight in a distant band can pull a mark far out, and the centre too.", "The shares of the highest filled and the lowest empty state are means over any states that are degenerate with them. Those within 0.3 eV can differ, since a flatter band nearby can outweigh that state.", "The rest of the states lies in shells that aren't named, such as most elements' outer s, or in no orbital, as between the atoms. Most metals' empty p shells aren't projected on, so their neighbours' counts and shares take in part of that weight.", "The remaining notes are on the crystal's structure and ground state.", "r²SCAN puts Cu's and Ag's filled d levels too high, so such a compound's gap is typically 0.6 to 1.1 eV too narrow, and can close."], "structure": {"cell": {"a": 11.251, "b": 7.016, "c": 7.069, "beta": 127.06}, "sites": [["Ag", "4g", 0, 0.2297, 0], ["P", "4i", 0.1524, 0, 0.7161], ["S", "4h", 0, 0.2216, 0.5], ["S", "4i", 0.2, 0, 1.0396], ["S", "4i", 0.3228, 0, 0.6987]], "relaxed_in": "r²SCAN", "starting_structure": "a calculated one from the Alexandria database"}, "values": {"filled_shells": {"Ag 4d": {"electrons_per_atom": 9.9, "centre_eV": -2.87, "lower_mark_eV": -3.9, "upper_mark_eV": -1.2}, "P 3p": {"electrons_per_atom": 2.8, "centre_eV": null, "lower_mark_eV": null, "upper_mark_eV": -3.7}, "S 3p": {"electrons_per_atom": 4.5, "centre_eV": -3.1, "lower_mark_eV": -6.8, "upper_mark_eV": -0.6}}, "shares_within_0.3_eV_of_the_valence_band_top_percent": {"S 3p": 72, "Ag 4d": 24, "P 3p": 1, "the rest": 4}, "shares_within_0.3_eV_of_the_conduction_band_bottom_percent": {"S 3p": 52, "P 3p": 18, "Ag 4d": 1, "the rest": 29}, "shares_of_the_highest_filled_state_percent": {"S 3p": 72, "Ag 4d": 23, "P 3p": 1, "the rest": 4}, "shares_of_the_lowest_empty_state_percent": {"S 3p": 53, "P 3p": 19, "Ag 4d": 1, "the rest": 28}}, "ground_state": {"method": "r²SCAN", "program": "our DFT code", "energy_above_hull_meV_per_atom": 6, "magnetic_order": "none"}, "notes_on_the_results": {"notes": ["Part of P 3p lies far down, among the s bands, which pull its lower mark down to −13.8 eV, and can pull its centre too, which comes out at −7.94 eV, so neither is given as a value."]}, "run_times": {"this_property": ["Our DFT code, r²SCAN single point with density of states (10 atoms, 5×5×5 k-mesh, 11×11×11 k-mesh for the density of states): 23 s on 16 vCPUs (AMD EPYC)."]}}